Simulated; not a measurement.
{"formula": "Na3Y3NpS8", "space_group": "R-3m", "property": "band gap", "method": {"name": "HSE06, without phonons or spin–orbit coupling", "program": "dft", "known_error": "We have no test on such magnets, and in our tests on four magnetic dioxides of actinides HSE06 missed the measured gap by 0.3 eV on average."}, "notes": ["Whether the gap is direct is judged in the zone of the magnetic cell, which is twice as large as the crystal's primitive cell and folds its bands.", "Spin–orbit coupling, which is left out, splits a partly filled f shell, and may change this gap markedly.", "The remaining notes are on the crystal's structure and ground state.", "A partly filled 5f shell has several states in r²SCAN, and a calculation can end in one that is up to 0.1 eV per atom above the lowest, with another gap and another ranking of the magnetic orders.", "The ground state's moments on neptunium are the spins alone, without the orbital moments that spin–orbit coupling brings. The real moments on neptunium, and their order, may be quite different, or they may vanish.", "r²SCAN puts the filled 5f levels of neptunium too high and the empty ones too low, so the real gap may be much wider than r²SCAN's.", "r²SCAN can choose the wrong magnetic order, or give one to a crystal that really has none."], "values": {"band_gap_eV": 3.08, "gap_type": "direct", "least_direct_gap_eV": 3.08, "band_gap_with_spin_orbit_eV": null}, "structure": {"cell": {"a": 7.976, "c": 19.901}, "sites": [["Na", "9d", 0.5, 0, 0.5], ["Y", "9e", 0.5, 0, 0], ["Np", "3a", 0, 0, 0], ["S", "6c", 0, 0, 0.2574], ["S", "18h", 0.164, 0.836, 0.0741]], "relaxed_in": "r²SCAN", "starting_structure": "a calculated one from the Alexandria database"}, "ground_state": {"method": "r²SCAN", "program": "dft", "energy_above_hull_meV_per_atom": 14, "band_gap_eV": 1.53, "band_gap_with_spin_orbit_eV": 1.34, "magnetic_order": "antiferromagnetic"}, "notes_on_the_results": {"notes": ["HSE06 with spin–orbit coupling isn't set up here for magnets. The change that the coupling makes in r²SCAN would leave a gap of 2.89 eV, but what it does to this partly filled shell there needn't hold in HSE06."]}, "run_times": {"this_property": ["HSE06 single point with band energies, 2 runs (30 atoms, 12 k-points, bands at 7 k-points, spin-polarised): 12 to 21 min each on 32 vCPUs (Intel Xeon).", "PBEsol+U single point, 2 runs (30 atoms, 6 k-points, spin-polarised): 35 to 67 s each on 4 vCPUs (Intel Xeon).", "PBEsol+U search for the lowest filling of the orbitals (30 atoms, 6 k-points, spin-polarised, light settings): 4.5 min on 4 vCPUs (Intel Xeon).", "Together these used 18 vCPU-hours."]}}